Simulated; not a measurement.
{"property": "core-level binding energies and their shifts (XPS)", "surface": "amorphous Al₂O₃ with 7.2 OH per nm²", "species": "SiMe3(NEt2) ((diethylamino)trimethylsilane), adsorbed whole. No atom of it is within bonding distance of the surface. It accepts 1 hydrogen bond.", "structure_from": "r²SCAN+rVV10 in our DFT code relaxed it, after a search with a learned potential. It's the lowest structure found in which the adsorbate stays whole, and its reactions, which may lead lower, weren't searched for. In that functional it lies at -1.10 eV from the clean slab and the free adsorbate.", "series": ["Core levels after adsorption of trimethylsilyl compounds, Me3SiX, on amorphous Al₂O₃ with 7.2 OH per nm², changing the group X", "Core levels after adsorption of SiMe3(NEt2) on hydroxylated amorphous oxides, changing the oxide"], "slab": "The slab was cut from a glass that the learned potential PET-MAD-S 1.6 quenched from the melt, and that r²SCAN+rVV10 relaxed to zero stress. Its lower part is held, and carries three split water molecules. That potential placed the water, and annealed the slab, and r²SCAN+rVV10 then chose among several forms. Here its cell has 36 Al, 61 O, 33 H, Si, 7 C and N in all, on 1.11 nm², which makes 0.90 of the added species per nm². This is one patch of 1.1 nm² of one glass, whose sites differ from each other and from other patches'. The clean face is metastable, as a rearranged form of a slab of 111 atoms lies about 1.0 eV lower in r²SCAN+rVV10.", "definition": "A binding energy is the energy that takes one electron out of that atom's core shell, with the other electrons relaxed and the nuclei held, as in the main line of an X-ray photoelectron spectrum (XPS). It counts from the clean face's vacuum level, with the substrate's own lines held where they are on the clean face, as spectra are aligned in practice. A measured spectrum counts from the sample's Fermi level, and so lies several eV lower, so it's the distances between the lines here, the substrate's included, that compare with one. A shift is this line less the other, so that a positive one is a higher binding energy. Its initial-state part is the change in the depth of the shell's Kohn–Sham level without a hole, and its final-state part is the rest, which is negative where the hole is better screened. Satellites, multiplets and vibrations are left out.", "method": "Plane-wave PAW DFT in VASP 6.6.1, in r²SCAN, HSE06 and PBEsol, all on that one structure, with a cutoff of 450 eV, real-space projectors, Gaussian smearing of 0.05 eV, the Γ point, and the Coulomb kernel cut off across the vacuum. The PAW files are Al_GW, O, H, Si_GW, C and N_GW. Each energy is the difference of two self-consistent total energies, with and without the hole (ΔSCF). The hole is spherical and has no spin, and the rest of the core is frozen. The runs have no spin. The electron leaves the slab. Our own classical correction turns the thin slab, with a hole in every cell, into a thick solid with one hole. It treats the hole as a charge in a layered dielectric (after Komsa and Pasquarello, Phys. Rev. Lett. 110, 095505, 2013), whose permittivity is the slab's own answer to a field in r²SCAN. With a hole the bands' fillings are held, with few or no empty bands, so VASP's warnings of too few bands and of their order are expected. The energy is minimised until a step gains under 3 meV, or for at most 16 steps (twice, if those still gain over 30), in PBEsol from the ground state's orbitals, and then in each other functional from the last one's. That aims at the state which grows out of the ground state, though where the hole pulls an empty level down, electrons can drift into it. Charges are Bader's, from critic2, and count the hole's own. They're only a rough guide to a shift, since a hole makes its atom's basin swell, and the border between two atoms of one element moves easily. So a species' gain of Bader electrons overstates what the hole draws from the slab, most of all where its atom is bonded to the surface. A bond here is a distance within about 0.4 Å of the sum of two covalent radii.", "scale": "The calculation gives only differences, so each functional is made to match one measured line of each element, which no shift depends on: Si 2p3/2 at 107.1 eV in SiH4 gas (our estimate from the 107.3 eV that Ozaki et al., 2016 give for Si 2p, which we take for the doublet's centre); N 1s at 405.52 eV in NH3 gas (as given by Jana and Herbert, 2023); C 1s at 290.84 eV in CH4 gas (as given by Wang and Chong, 2025); Al 2p3/2 at 72.7 eV from the Fermi level in aluminium (as given by Preobrajenski et al., 2021), with HSE06 made to match r²SCAN on AlCl3 gas instead; O 1s at 539.9 eV in H2O gas (as given by Ozaki et al., 2016). ", "known_errors": "Our lab check was on OH, water and small molecules on oxides, half of them on TiO₂. r²SCAN missed 14 measured shifts between two lines of one element in one sample by 0.30 eV on average, or 11% of their mean size (HSE06 by 0.31 eV and PBEsol by 0.29 eV), and by 1.1 at most, and had the right sign in 14 of the 14 of 0.2 eV or more. It missed 4 distances between lines of unlike elements by 0.34 eV on average, or 0.16% (HSE06 by 0.26 eV and PBEsol by 0.53 eV), and by 0.5 at most. That met our own marks. It had no case like this one, with such a species on this sort of substrate, so these values' errors may be larger. The scale of Al is set in a metallic crystal, and carries over to other materials less well. On such scales r²SCAN's binding energies of gases were off from measurements by -0.1 to +0.1 eV for Sn, -1.2 to -0.3 eV for Ti, -1.1 to -0.3 eV for Cr, +0.3 to +0.4 eV for Fe and +0.2 to +0.9 eV for Co (at most 0.3%), and no other element was tested. A distance between such a line and another element's has that error too, and shifts between like compounds should be surer. On the molecules by which we chose the PAW files, r²SCAN's shifts differed on average from those of all-electron PySCF, whose whole core relaxes, by 0.18 eV for Si (7%; 6 molecules; 0.11 eV in the final-state part alone), 0.04 eV for N (1%; 8 molecules; 0.02 eV in the final-state part alone), 0.05 eV for C (1%; 10 molecules; 0.03 eV in the final-state part alone), 0.15 eV for Al (6%; 6 molecules; 0.09 eV in the final-state part alone) and 0.03 eV for O (2%; 8 molecules; 0.05 eV in the final-state part alone). In tests on a few insulators and semiconductors, a line moved by 0.03 eV on average and 0.16 at most with the holes twice as far apart, at the same coverage (21 holes, in PBEsol); by 0.03 eV on average and 0.10 at most with a thicker slab (9 holes, in PBEsol); by 0.01 eV on average and 0.08 at most with a finer k-mesh (15 holes, in PBEsol); by 0.03 eV on average and 0.13 at most with a cutoff of 600 eV and exact projectors (9 holes, in r²SCAN). Between our thin slabs of one compound, the distance of the substrate's own lines from each other varies by up to about 0.4 eV (0.7 in SrTiO₃). No shift of a surface species from a free molecule was checked against measurements, and such a one also has the error of the face's vacuum level. The lines are for this coverage, and include the field of the species in the other cells. In three PBEsol tests outside metals, a quarter of the coverage moved a line by 0.14 to 0.37 eV, or 14 to 27% of the species' change to the vacuum level. A line also depends on its structure: bonds 0.02 Å shorter moved one molecule's Hf 4f by 0.22 eV.", "substrate": {"about": "Its own lines are of a hole on one atom near the clean slab's middle, which is only 5 Å under its outermost atoms, moved by their initial-state shifts to the mean of that element's atoms there.", "binding_energy_eV": {"Al 2p3/2": {"r²SCAN": 79.2, "HSE06": 79.16, "PBEsol": 78.93}, "O 1s": {"r²SCAN": 536.03, "HSE06": 535.99, "PBEsol": 536.04}}, "standard_deviation_of_those_atoms'_levels_in_r²SCAN_eV": {"Al": 0.38, "O": 0.44}, "electronic_permittivity_in_the_slab's_middle_in_r²SCAN": 2.8, "change_of_the_vacuum_level_from_the_clean_face's_in_r²SCAN_eV": -0.4}, "lines": [{"line": "Si 2p3/2", "atom": "Si1", "which_is": "Si in SiMe3(NEt2) (which has no bond to the surface), bonded to N and 3 C", "atoms_like_it_with_itself": 1, "bond_lengths_ang": {"N": [1.78], "C": [1.86, 1.87, 1.87]}, "height_over_the_clean_face's_outermost_heavy_atom_ang": 1.6, "binding_energy_eV": {"r²SCAN": 105.68, "HSE06": 105.71, "PBEsol": 105.61}, "shifts": [{"from": "free SiMe3(NEt2)'s Si bonded to N and 3 C", "eV": {"r²SCAN": -0.08, "HSE06": -0.07, "PBEsol": -0.15}, "initial-state_part_in_r²SCAN_eV": 0.67, "final-state_part_in_r²SCAN_eV": -0.75}], "in_r²SCAN": {"bader_charge_without_and_with_the_hole_e": [2.85, 2.08], "species'_gain_of_bader_electrons_with_the_hole": 0.07, "correction_for_the_hole's_images_already_included_eV": 3.23}}, {"line": "N 1s", "atom": "N2", "which_is": "N in SiMe3(NEt2) (which has no bond to the surface), bonded to 2 C and Si", "atoms_like_it_with_itself": 1, "bond_lengths_ang": {"C": [1.48, 1.48], "Si": [1.78]}, "hydrogen_bonds": ["accepted from O, 1.67 Å from the H"], "height_over_the_clean_face's_outermost_heavy_atom_ang": 1.2, "binding_energy_eV": {"r²SCAN": 403.58, "HSE06": 403.65, "PBEsol": 403.69}, "shifts": [{"from": "free SiMe3(NEt2)'s N bonded to 2 C and Si", "eV": {"r²SCAN": 0.2, "HSE06": 0.21, "PBEsol": 0.15}, "initial-state_part_in_r²SCAN_eV": 1.06, "final-state_part_in_r²SCAN_eV": -0.86}], "in_r²SCAN": {"bader_charge_without_and_with_the_hole_e": [-1.5, -1.32], "species'_gain_of_bader_electrons_with_the_hole": 0.11, "correction_for_the_hole's_images_already_included_eV": 3.21}}, {"line": "C 1s", "atom": "C3", "which_is": "C in SiMe3(NEt2) (which has no bond to the surface), bonded to 3 H and Si", "atoms_like_it_with_itself": 3, "bond_lengths_ang": {"H": [1.09, 1.09, 1.1], "Si": [1.87]}, "height_over_the_clean_face's_outermost_heavy_atom_ang": 1.2, "binding_energy_eV": {"r²SCAN": 289.22, "HSE06": 289.25, "PBEsol": 289.19}, "shifts": [{"from": "free SiMe3(NEt2)'s C bonded to 3 H and Si", "eV": {"r²SCAN": -0.36, "HSE06": -0.34, "PBEsol": -0.45}, "initial-state_part_in_r²SCAN_eV": 0.49, "final-state_part_in_r²SCAN_eV": -0.85}], "in_r²SCAN": {"bader_charge_without_and_with_the_hole_e": [-0.67, -1.39], "species'_gain_of_bader_electrons_with_the_hole": 0.06, "range_of_the_like_atoms'_initial-state_shifts_from_this_one_eV": [-0.14, 0.06], "correction_for_the_hole's_images_already_included_eV": 3.19}}, {"line": "C 1s", "atom": "C4", "which_is": "C in SiMe3(NEt2) (which has no bond to the surface), bonded to 2 H, N and C", "atoms_like_it_with_itself": 2, "bond_lengths_ang": {"H": [1.09, 1.1], "N": [1.48], "C": [1.52]}, "height_over_the_clean_face's_outermost_heavy_atom_ang": 0.7, "binding_energy_eV": {"r²SCAN": 290.73, "HSE06": 290.78, "PBEsol": 290.68}, "shifts": [{"from": "free SiMe3(NEt2)'s C bonded to 2 H, N and C", "eV": {"r²SCAN": -0.4, "HSE06": -0.38, "PBEsol": -0.46}, "initial-state_part_in_r²SCAN_eV": 0.5, "final-state_part_in_r²SCAN_eV": -0.9}], "in_r²SCAN": {"bader_charge_without_and_with_the_hole_e": [0.38, -0.76], "species'_gain_of_bader_electrons_with_the_hole": 0.07, "correction_for_the_hole's_images_already_included_eV": 3.16}}, {"line": "C 1s", "atom": "C5", "which_is": "C in SiMe3(NEt2) (which has no bond to the surface), bonded to 3 H and C", "atoms_like_it_with_itself": 2, "bond_lengths_ang": {"H": [1.09, 1.09, 1.09], "C": [1.52]}, "height_over_the_clean_face's_outermost_heavy_atom_ang": 1.6, "binding_energy_eV": {"r²SCAN": 289.8, "HSE06": 289.83, "PBEsol": 289.76}, "shifts": [{"from": "free SiMe3(NEt2)'s C bonded to 3 H and C", "eV": {"r²SCAN": -0.43, "HSE06": -0.41, "PBEsol": -0.5}, "initial-state_part_in_r²SCAN_eV": 0.3, "final-state_part_in_r²SCAN_eV": -0.73}], "in_r²SCAN": {"bader_charge_without_and_with_the_hole_e": [-0.01, -1.11], "species'_gain_of_bader_electrons_with_the_hole": 0.07, "correction_for_the_hole's_images_already_included_eV": 3.23}}], "agreement_of_the_functionals": {"shifts_whose_sign_they_agree_on": 4, "shifts_whose_sign_they_disagree_on": 0, "other_shifts_within_0.1_eV_of_zero_in_one_or_more": 1, "their_mean_span": "0.08 eV, or 28% of the shifts' mean size"}, "structure": {"about": "In Å, with z along the outward normal. The atoms with lines are numbered, and the rest of the species and the slab's nearest atoms follow.", "cell_ang": [[10.363, 0.0, 0.0], [-0.074, 10.699, 0.0], [0.0, 0.0, 26.0]], "atoms": ["Si1 0.00 0.00 0.00", "N2 0.45 -1.68 -0.37", "C3 1.42 1.15 -0.42", "C4 -0.61 -2.55 -0.93", "C5 -1.71 -2.98 0.03", "C -1.45 0.47 -1.07", "H -2.34 -0.12 -0.88", "H -1.21 0.38 -2.14", "H -1.69 1.52 -0.88", "C -0.47 0.19 1.80", "H -1.34 -0.41 2.05", "H 0.34 -0.10 2.48", "H -0.71 1.24 2.01", "H 2.20 1.19 0.34", "H 1.03 2.16 -0.56", "H 1.90 0.84 -1.35", "C 2.55 -1.72 1.00", "C 1.25 -2.42 0.63", "H 2.37 -0.79 1.55", "H 3.13 -2.37 1.66", "H 3.16 -1.48 0.13", "H 1.49 -3.39 0.18", "H 0.67 -2.62 1.53", "H -1.05 -2.02 -1.78", "H -0.12 -3.44 -1.33", "H -1.31 -3.53 0.88", "H -2.26 -2.12 0.42", "H -2.41 -3.63 -0.49", "H 1.48 -1.70 -1.67", "H -1.53 -4.10 -3.00", "O 4.66 -0.92 -1.63", "O 3.13 0.68 -3.54", "O -2.44 -5.56 -2.18", "O -2.88 0.29 -4.10", "O 0.52 1.26 -3.97", "O 2.10 -1.88 -2.46", "O -0.45 -1.54 -4.39", "Al 2.12 2.17 -3.78", "H 3.56 -4.49 -1.32", "H 5.20 -0.14 -1.48", "H -2.40 -6.33 -1.62", "Al 3.62 -0.95 -3.00", "O 3.02 -4.73 -2.08", "O -1.55 -4.17 -3.97", "O 1.18 -4.15 -4.09", "O 3.34 3.29 -2.94", "Al 2.58 -3.46 -3.19", "Al -2.03 -0.87 -5.07", "Al -0.17 -3.22 -4.84", "O -2.03 3.12 -4.00", "H 3.05 4.13 -2.54", "Al -0.39 2.69 -4.56"]}, "run_times": ["the ground state of a slab in VASP, in PBEsol and then r²SCAN and then HSE06, with its answer to a field (139 atoms): 872 s on 16 vCPUs (AMD EPYC).", "a core hole of a slab in VASP, in PBEsol and then r²SCAN and then HSE06, 5 runs (139 atoms): 410 to 663 s each on 16 vCPUs (AMD EPYC, Intel Xeon)."]}